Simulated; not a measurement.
{"formula": "GdCu2O4", "space_group": "C2/c", "property": "infrared spectrum", "method": {"name": "r²SCAN, from the harmonic vibrations at Γ and the Born charges, with those charges from Berry phases, and with the electronic permittivity in HSE06", "program": "dft", "known_error": "In our tests of r²SCAN on 200 measured infrared and Raman lines of 41 crystals, half of the frequencies were within 1.6% and nine in ten within 7%, soft ones worst, but no intensity was compared with a measurement; none of those tests was on a magnet."}, "notes": ["In our tests HSE06's electronic permittivity was 5% below the measured one in MnO, and 7 to 25% below PBEsol+U's in four oxides.", "By symmetry, the optical modes are 7Ag + 8Bg, seen in Raman spectra alone; and 12Au + 12Bu, seen in infrared spectra alone.", "The magnetic order has less symmetry than the atoms, and the modes are averaged over its domains, so any splitting that it causes is left out.", "The lines are at their harmonic, transverse frequencies. Stability away from Γ wasn't calculated. Intensities are areas, averaged over directions and for a mole of the formula as it's written. A relative one has the largest as 100, and is null where symmetry forbids the line. Brackets give the direction of the field that is absorbed. Only the main shares of the kinetic energy are given. A line with no motion named may still stretch bonds.", "The remaining notes are on the crystal's structure and ground state.", "r²SCAN can choose the wrong magnetic order, or give one to a crystal that really has none."], "caution": "The crystal's structure or ground state is in some doubt; see the notes after the results.", "structure": {"cell": {"a": 7.926, "b": 9.612, "c": 5.655, "beta": 133.74}, "sites": [["Gd", "4e", 0, 0.3754, 0.25], ["Cu", "4a", 0, 0, 0], ["Cu", "4c", 0.25, 0.25, 0], ["O", "8f", 0.1526, 0.178, 0.1901], ["O", "8f", 0.2145, 0.4244, 0.102]], "relaxed_in": "r²SCAN", "starting_structure": "a calculated one from the Materials Project"}, "values": {"infrared_active_lines": 24, "strongest_line_cm-1": 582, "its_intensity_km_per_mol": 733, "total_intensity_km_per_mol": 3718, "highest_polar_longitudinal_frequency_cm-1": 676, "lines": [{"frequency_cm-1": 142, "symmetry": "Bg", "relative_intensity": null, "raman_active": true, "kinetic_energy": "Gd 99%"}, {"frequency_cm-1": 142, "symmetry": "Bu (⊥ b)", "relative_intensity": 3, "raman_active": false, "kinetic_energy": "Cu 65%, Gd 34%"}, {"frequency_cm-1": 145, "symmetry": "Au (∥ b)", "relative_intensity": 6, "raman_active": false, "kinetic_energy": "Cu 62%, Gd 31%"}, {"frequency_cm-1": 148, "symmetry": "Bg", "relative_intensity": null, "raman_active": true, "kinetic_energy": "Gd 99%"}, {"frequency_cm-1": 154, "symmetry": "Bu (⊥ b)", "relative_intensity": 12, "raman_active": false, "kinetic_energy": "Gd 47%, Cu 46%"}, {"frequency_cm-1": 160, "symmetry": "Ag", "relative_intensity": null, "raman_active": true, "kinetic_energy": "Gd 100%"}, {"frequency_cm-1": 169, "symmetry": "Au (∥ b)", "relative_intensity": 0, "raman_active": false, "kinetic_energy": "Cu 88%"}, {"frequency_cm-1": 179, "symmetry": "Bu (⊥ b)", "relative_intensity": 10, "raman_active": false, "kinetic_energy": "Cu 77%, O 15%"}, {"frequency_cm-1": 184, "symmetry": "Au (∥ b)", "relative_intensity": 8, "raman_active": false, "kinetic_energy": "Cu 71%"}, {"frequency_cm-1": 194, "symmetry": "Au (∥ b)", "relative_intensity": 0, "raman_active": false, "kinetic_energy": "Cu 66%, O 34%"}, {"frequency_cm-1": 196, "symmetry": "Bu (⊥ b)", "relative_intensity": 1, "raman_active": false, "kinetic_energy": "Cu 85%"}, {"frequency_cm-1": 201, "symmetry": "Au (∥ b)", "relative_intensity": 2, "raman_active": false, "kinetic_energy": "Cu 82%"}, {"frequency_cm-1": 251, "symmetry": "Bu (⊥ b)", "relative_intensity": 36, "raman_active": false, "kinetic_energy": "Cu 66%, O 22%"}, {"frequency_cm-1": 266, "symmetry": "Bu (⊥ b)", "relative_intensity": 4, "raman_active": false, "kinetic_energy": "Cu 73%, O 21%"}, {"frequency_cm-1": 287, "symmetry": "Ag", "relative_intensity": null, "raman_active": true, "kinetic_energy": "O 100%"}, {"frequency_cm-1": 311, "symmetry": "Au (∥ b)", "relative_intensity": 33, "raman_active": false, "kinetic_energy": "Cu 90%"}, {"frequency_cm-1": 313, "symmetry": "Bg", "relative_intensity": null, "raman_active": true, "kinetic_energy": "O 99%"}, {"frequency_cm-1": 323, "symmetry": "Bg", "relative_intensity": null, "raman_active": true, "kinetic_energy": "O 99%"}, {"frequency_cm-1": 326, "symmetry": "Ag", "relative_intensity": null, "raman_active": true, "kinetic_energy": "O 100%"}, {"frequency_cm-1": 349, "symmetry": "Bu (⊥ b)", "relative_intensity": 42, "raman_active": false, "kinetic_energy": "O 93%"}, {"frequency_cm-1": 372, "symmetry": "Bu (⊥ b)", "relative_intensity": 10, "raman_active": false, "kinetic_energy": "O 93%"}, {"frequency_cm-1": 385, "symmetry": "Bg", "relative_intensity": null, "raman_active": true, "kinetic_energy": "O 100%", "motion": "stretches Cu–O"}, {"frequency_cm-1": 411, "symmetry": "Au (∥ b)", "relative_intensity": 14, "raman_active": false, "kinetic_energy": "O 85%"}, {"frequency_cm-1": 425, "symmetry": "Ag", "relative_intensity": null, "raman_active": true, "kinetic_energy": "O 100%", "motion": "stretches Cu–O"}, {"frequency_cm-1": 439, "symmetry": "Au (∥ b)", "relative_intensity": 2, "raman_active": false, "kinetic_energy": "O 92%"}, {"frequency_cm-1": 463, "symmetry": "Bu (⊥ b)", "relative_intensity": 50, "raman_active": false, "kinetic_energy": "O 70%, Cu 30%", "motion": "stretches Cu–O"}, {"frequency_cm-1": 467, "symmetry": "Bg", "relative_intensity": null, "raman_active": true, "kinetic_energy": "O 100%"}, {"frequency_cm-1": 498, "symmetry": "Au (∥ b)", "relative_intensity": 29, "raman_active": false, "kinetic_energy": "O 77%, Cu 23%", "motion": "stretches Cu–O"}, {"frequency_cm-1": 501, "symmetry": "Ag", "relative_intensity": null, "raman_active": true, "kinetic_energy": "O 100%", "motion": "stretches Cu–O"}, {"frequency_cm-1": 502, "symmetry": "Bu (⊥ b)", "relative_intensity": 52, "raman_active": false, "kinetic_energy": "O 74%, Cu 26%", "motion": "stretches Cu–O"}, {"frequency_cm-1": 514, "symmetry": "Au (∥ b)", "relative_intensity": 12, "raman_active": false, "kinetic_energy": "O 75%, Cu 25%", "motion": "stretches Cu–O"}, {"frequency_cm-1": 526, "symmetry": "Ag", "relative_intensity": null, "raman_active": true, "kinetic_energy": "O 100%", "motion": "stretches Cu–O"}, {"frequency_cm-1": 527, "symmetry": "Bg", "relative_intensity": null, "raman_active": true, "kinetic_energy": "O 100%", "motion": "stretches Cu–O"}, {"frequency_cm-1": 545, "symmetry": "Bg", "relative_intensity": null, "raman_active": true, "kinetic_energy": "O 100%", "motion": "stretches Cu–O"}, {"frequency_cm-1": 582, "symmetry": "Bu (⊥ b)", "relative_intensity": 100, "raman_active": false, "kinetic_energy": "O 77%, Cu 23%", "motion": "stretches Cu–O"}, {"frequency_cm-1": 589, "symmetry": "Ag", "relative_intensity": null, "raman_active": true, "kinetic_energy": "O 100%", "motion": "stretches Cu–O"}, {"frequency_cm-1": 604, "symmetry": "Au (∥ b)", "relative_intensity": 78, "raman_active": false, "kinetic_energy": "O 77%, Cu 22%", "motion": "stretches Cu–O"}, {"frequency_cm-1": 615, "symmetry": "Bu (⊥ b)", "relative_intensity": 3, "raman_active": false, "kinetic_energy": "O 78%, Cu 22%", "motion": "stretches Cu–O"}, {"frequency_cm-1": 643, "symmetry": "Au (∥ b)", "relative_intensity": 0, "raman_active": false, "kinetic_energy": "O 87%", "motion": "stretches Cu–O"}]}, "ground_state": {"method": "r²SCAN", "program": "dft", "energy_above_hull_meV_per_atom": 0, "magnetic_order": "antiferromagnetic"}, "notes_on_the_results": {"notes": ["The Born charges, as means over directions and each element's atoms, are 4.20 for Gd, 1.68 for Cu and −1.89 for O.", "The remaining notes are on the crystal's structure and ground state.", "Without a U, the gap in r²SCAN of a compound with moments on an open d shell can be several times too narrow."]}, "run_times": {"this_property": ["r²SCAN finite-difference Γ-point phonons with their ground state (14 atoms, 245 k-points, spin-polarised): 73 min on 16 vCPUs (AMD EPYC).", "r²SCAN single point with Berry-phase polarisation, 43 runs (14 atoms, 7×7×7 k-mesh, spin-polarised): 2.3 to 4.3 min each on 16 vCPUs (AMD EPYC), summing to 2.3 h.", "HSE06 single point (14 atoms, 60 k-points, spin-polarised): 6.0 min on 16 vCPUs (AMD EPYC).", "HSE06 DFPT permittivity and Born charges with their ground state (14 atoms, 60 k-points, spin-polarised): 32 min on 32 vCPUs (AMD EPYC).", "Together these used 75 vCPU-hours."]}}